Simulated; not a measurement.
{"formula": "SrGa", "space_group": "Pnma", "property": "optical response and colour of a metal", "method": {"name": "r²SCAN", "program": "dft", "known_error": "In our tests on 21 metals, its reflectance near 633 nm missed the measured one by 4 percentage points in the median, but by 19 to 28 in copper, TiN and AuAl₂, and in an earlier test by 38 in VN."}, "notes": ["The spectrum is that of independent particles, without local fields or spin–orbit coupling. The free electrons' damping isn't calculated, but taken as 0.1 eV. The transitions between bands are smeared by 0.1 eV, and their lifetimes, which would smooth peaks and dips, are left out.", "A reflectance is a flat surface's at normal incidence, and the colour is that of its mirror reflection in daylight. They and ε are means over polarisations. The film is free-standing and has that mean ε, and the sunlight is AM1.5G. The sphere is far smaller than the wavelength, and a value for a range is a mean over photon energy.", "The lowest plasmon is taken as the first energy at which ε₁ rises through zero with an ε₂ under 2, or under 5 if that zero is sharp. The strongest peak of energy loss can lie far higher. Over 8 eV ε₁ often grazes zero, so the plasmon can be many eV wide, and another zero could have counted. Its energy hasn't been tested against measurement."], "values": {"unscreened_plasma_energy_of_free_electrons_eV": 2.85, "least_unscreened_plasma_energy_over_polarisations_eV": 2.31, "polarisation_of_plasmon_and_onset": "along b", "lowest_plasmon_eV": 10.6, "interband_onset_eV": null, "reflectance_percent": {"450 nm": 41, "550 nm": 49, "633 nm": 48, "650 nm": 47}, "permittivity_at_633_nm": {"ε1": -0.13, "ε2": 15}, "interband_ε2": {"0.5 eV": 33, "0.75 eV": 17, "1 eV": 15, "1.25 eV": 17, "1.5 eV": 17, "2 eV": 15, "3 eV": 6.1, "5 eV": 4.8}, "plasmonic_quality_−ε1/ε2_at_633_nm": 0.01, "colour_CIELAB": {"L*": 75, "a*": -3, "b*": 7, "C*": 8}, "sunlight_absorbed_by_an_opaque_piece_percent": 52, "daylight_through_a_10_nm_film_percent": 35, "width_of_hyperbolic_range_eV": 0.0, "absorption_of_a_small_sphere_in_water_um2_per_um3": {"400 to 700 nm": 25, "700 to 1350 nm": 7.8}, "mean_interband_ε2_from_800_to_2500_nm": 18}, "structure": {"cell": {"a": 8.825, "b": 4.43, "c": 6.412}, "sites": [["Sr", "4c", 0.1795, 0.25, 0.1242], ["Ga", "4c", 0.0219, 0.25, 0.6018]], "relaxed_in": "r²SCAN", "starting_structure": "a calculated one from the Alexandria database"}, "ground_state": {"method": "r²SCAN", "program": "dft", "energy_above_hull_meV_per_atom": 27, "magnetic_order": "none"}, "notes_on_the_results": {"notes": ["The free electrons' plasma energy is 2.85 eV (2.3 along a, 3.6 along b and 2.5 along c). The plasmon is given for light polarised along b, where the crystal conducts best. That polarisation's ε₁ first rises through zero at 0.74 eV, but with an ε₂ of 19 that is too damped to count as a plasmon. The lowest zero that is sharp, or has little loss, is the plasmon at 10.60 eV.", "Up to 8 eV, the mean ε₂ of the transitions between bands has local peaks of 36 at 0.4 eV and 7.9 at 4.1 eV. For light polarised along b, the ε₂ of the transitions between bands is already over 1 at 0.3 eV, the lowest energy that is looked at, so no onset is given. A clear window, in which it stays under 1 just above the plasmon, is looked for only where the plasmon lies under 5 eV.", "At 633 nm, by axis, ε is 1.3 + 9.3i along a, −1.9 + 20i along b and 0.22 + 17i along c. Depending on the polarisation, it reflects 38% along a, 56% along b and 50% along c, a contrast of 17 points by the unrounded values.", "Between 0.5 and 5 eV, a small sphere of it in water absorbs with its most prominent peak at 3.48 eV, where its cross-section for each volume is 48 μm² per μm³ and ε is −2.8 + 4.8i for the polarisation that absorbs most. By 5 eV that cross-section has risen further, to 92. The sphere's plasmon needs ε₁ near −3.5 and a small ε₂.", "From 1.88 eV to 5.46 eV, ε₁ is negative for one polarisation and positive for another, and that is the widest of several such stretches. But to count as hyperbolic it has to be larger in size than ε₂ in both, and no such range is 0.05 eV wide. Within that stretch it comes nearest at 3.20 eV, where ε is 3.1 + 3.8i along a, −4.6 + 6.1i along b and 0.84 + 5.8i along c."]}, "run_times": {"this_property": ["r²SCAN single point with independent-particle optics (8 atoms, 240 k-points, 60-point k-mesh for the optics, 136 bands, k·p interpolation between the k-points): 2.1 min on 4 vCPUs (Intel Xeon)."]}}